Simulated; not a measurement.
{"formula": "SbF5", "space_group": "C2/c", "property": "refractive index and optical absorption", "method": {"name": "r²SCAN+rVV10 by independent particles, moved to HSE06's gap, without excitons, local fields, phonons or spin–orbit coupling", "program": "dft", "known_error": "In our tests on 54 crystals with direct gaps over 1.2 eV, it missed the refractive index measured below the gap by 3% on average, while Abbe numbers were about a quarter too high, and absorption near the edge was often only half the measured."}, "notes": ["Local fields would lower the index and the absorption most for light polarised perpendicular to its chains. If p, d or f levels of Sb form a band edge, spin–orbit coupling mixes them, which can brighten a weak or forbidden transition, though not one that parity forbids, and can shrink the spread between polarisations.", "The onsets rest on HSE06's gap, which is too narrow in such halides, and leave out excitons, which lower a real edge and so take back part of that error. In our tests on five, that gap lay from 1.5 eV under the measured edge of absorption to 0.3 above it.", "The remaining notes are on the crystal's structure and ground state.", "The gap of a halide in r²SCAN+rVV10 is typically 25 to 35% too narrow, by our tests."], "caution": "The crystal's structure or ground state is in some doubt; see the notes after the results.", "structure": {"cell": {"a": 9.496, "b": 4.89, "c": 7.557, "beta": 113.87}, "sites": [["Sb", "4a", 0, 0, 0], ["F", "4e", 0, 0.1543, 0.25], ["F", "8f", 0.0925, 0.314, 0.959], ["F", "8f", 0.1924, 0.1523, 0.6382]], "relaxed_in": "r²SCAN+rVV10", "starting_structure": "a calculated one from the Materials Project"}, "values": {"refractive_index_at_long_wavelengths": 1.49, "electronic_permittivity": 2.22, "refractive_index_at_589_nm": 1.5, "refractive_index_at_589_nm_by_polarisation": {"along c": 1.48, "along b": 1.5, "perpendicular to the bc plane": 1.51}, "birefringence_at_long_wavelengths": 0.027, "birefringence_at_589_nm": 0.029, "abbe_number": 72, "onset_of_direct_absorption_at_1_per_μm_eV": 6.69, "onset_above_band_gap_eV": 0.38, "onset_of_direct_absorption_at_10_per_μm_eV": 7.12, "direct_absorption_at_589_nm_per_μm": 0, "efficiency_of_an_ideal_solar_cell_0.5_μm_thick_by_direct_absorption_percent": 0.0}, "ground_state": {"method": "r²SCAN+rVV10", "program": "dft", "energy_above_hull_meV_per_atom": 0, "magnetic_order": "none"}, "notes_on_the_results": {"notes": ["Every transition is moved up by 1.53 eV, which makes the least direct gap 6.44 eV, as in HSE06. The band gap in HSE06 is 6.31 eV, and without phonons nothing is absorbed between the two.", "The transition across r²SCAN+rVV10's least direct gap, at Γ, is forbidden or nearly so: its Kane energy 2|p|²/m is under 0.01 eV. The first transition at that point whose mean Kane energy is 1 eV or more lies 0.25 eV higher.", "Some polarisation reaches 1 per μm at 6.66 eV, and at 6.93 eV all of them do, a spread of 0.26 eV. The first polarisation lies perpendicular to the bc plane and the last along c, 89° apart.", "Up to 13 eV, the mean ε₂, smoothed, has peaks of 0.99 at 9.0 eV, 1.7 at 11.3 eV and 1.9 at 11.9 eV.", "The remaining notes are on the crystal's structure and ground state.", "The crystal's relaxation moved far from the starting structure."]}, "run_times": {"this_property": ["HSE06 single point with band energies (12 atoms, 30 k-points, bands at 4 k-points): 12 s on 16 vCPUs (Intel Xeon).", "r²SCAN+rVV10 single point with independent-particle optics, 2 runs (12 atoms, 108 k-points): 21 s (1 k-point for the optics, 23 empty bands) and 7.7 min (36 empty bands) on 4 vCPUs (AMD EPYC).", "Together these used 36 vCPU-minutes."]}}